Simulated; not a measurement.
{"formula": "ZrO2", "space_group": "Pca2_1", "property": "a dopant's or impurity's charge states, levels and formation energy", "of": {"defect": "Nb on Zr's site"}, "series": ["Guests on Zr's site in ZrO2 (Pca2_1)", "Nb on Zr's site in different crystals"], "results": {"r²SCAN": {"method": {"name": "r²SCAN supercell at one k-point, searched from several starting structures in PBEsol, corrected for its size, and set against HSE06's band edges, with the energies of the states that are stable or nearly so from a larger supercell of 192 atoms", "program": "VASP 6.6.1 for the supercells and the alignment of the band edges, and our DFT code for the host's permittivities, gap in HSE06 and competing phases, with our own scripts for the search, the relaxations and the size correction", "known_error": "As it's run here, against 33 measured levels of 4d and 5d metals on a site (21 in Si or Ge), this method was 0.18 eV off on average, or 14% of the gap (35% at worst), and mostly too high, where guessing mid-gap is 26% off. Any that it didn't find in the gap (5) count as at its edge. That passed our mark. As it's run here, 16 levels of single donors were 0.12 eV from measured ones on average, or 39% of their mean depth. It gave no value for 4 more, which may be the harder ones. The tests of the method as it's run here weren't blind: the calculation, and our rules for which values count, were refined after results on those cases had been seen, though nothing was fitted to them. With earlier builds and no larger supercell, a blind test missed our pass mark on 20 donors, whose depths were 0.15 eV from measured ones on average (75% of the mean depth). Formation energies were checked only for 8 interstitial 3d metals in Si, and were 0.43 eV (16%) from measured ones on average, and mostly too low.", "formation_energies": "They are VASP's, all shifted by under 0.01 eV, which is our DFT code's difference from it on single points at a charge of +1, each with its own elements. That is because VASP's PAW files here are lighter."}, "values": {"host_band_gap_in_HSE06_eV": 5.5, "stable_charges": [1, 0, -1, -4, -5], "further_charges_may_be_stable": true, "transition_levels": [{"charges": "+1/0", "above_valence_band_eV": 3.99, "below_conduction_band_eV": 1.5}, {"charges": "0/-1", "above_valence_band_eV": 4.37, "below_conduction_band_eV": 1.13}, {"charges": "-1/-4", "above_valence_band_eV": 5.12, "below_conduction_band_eV": 0.38}, {"charges": "-4/-5", "above_valence_band_eV": 5.29, "below_conduction_band_eV": 0.21}], "formation_energy_with_fermi_level_at_valence_band_top_eV": {"+1": -3.45, "0": 0.55, "-1": 4.91, "-2": 10.2, "-3": 15.17, "-4": 20.26, "-5": 25.56}, "formation_energy_with_fermi_level_in_mid_gap_eV": -0.7, "growth_for_these_energies": {"favours_the_defect": "most", "chemical_potentials_from_elements_at_0_K_eV": {"Nb": -0.82, "Zr": -3.63}, "in_equilibrium_with": ["solid NbO₂ from the Materials Project"]}, "unpaired_electrons": {"+1": 0, "0": 1, "-1": 2, "-4": 1, "-5": 0}}, "bader_charges": {"method": "Bader's partition of r²SCAN's density in our DFT code, on VASP's structures and spins, in units of e. They are usually much smaller than formal charges.", "by_the_cell's_charge": {"+1": {"guest": 2.89, "atom_that_it_replaces": 2.69, "nearest_neighbours": [{"element": "O", "count": 7, "mean_charge": -1.3, "in_the_perfect_crystal": -1.35}]}, "0": {"guest": 2.54, "atom_that_it_replaces": 2.69, "nearest_neighbours": [{"element": "O", "count": 7, "mean_charge": -1.32, "in_the_perfect_crystal": -1.35}]}, "−1": {"guest": 2.15, "atom_that_it_replaces": 2.69, "nearest_neighbours": [{"element": "O", "count": 7, "mean_charge": -1.34, "in_the_perfect_crystal": -1.35}]}, "−4": {"guest": 1.33, "atom_that_it_replaces": 2.69, "nearest_neighbours": [{"element": "O", "count": 6, "mean_charge": -1.34, "in_the_perfect_crystal": -1.35}]}, "−5": {"guest": 1.2, "atom_that_it_replaces": 2.69, "nearest_neighbours": [{"element": "O", "count": 5, "mean_charge": -1.34, "in_the_perfect_crystal": -1.35}]}}}, "second_code": {"method": "Our DFT code repeated the stable states in r²SCAN as single points on VASP's structures and spins, with its own PAW files and its own energies of the elements. It then searched each for a lower electronic state, with the spin free and the atoms held. The structures, the band edges, any change in a larger supercell and any hydrogen-like estimate are taken from the first calculation, so those aren't checked.", "levels_above_valence_band": {"(+1/0)": {"VASP_eV": 3.99, "dft_eV": 3.99, "difference_as_percent_of_the_gap": 0.0}, "(0/−1)": {"VASP_eV": 4.37, "dft_eV": 4.36, "difference_as_percent_of_the_gap": -0.1}, "(−1/−4)": {"VASP_eV": 5.12, "dft_eV": 5.11, "difference_as_percent_of_the_gap": -0.2}, "(−4/−5)": {"VASP_eV": 5.29, "dft_eV": 5.27, "difference_as_percent_of_the_gap": -0.4}}, "formation_energy_from_the_elements_in_mid_gap": {"VASP_eV": 2.11, "dft_eV": 2.12, "difference_as_percent": 0.1}, "search_by_charge": {"+1": "It found no state more than 0.05 eV lower.", "0": "It found no state more than 0.05 eV lower.", "−1": "It found no state more than 0.05 eV lower.", "−4": "It found no state more than 0.05 eV lower.", "−5": "It found no state more than 0.05 eV lower."}}, "g0w0": {"method": "Our DFT code ran G₀W₀ from r²SCAN, without spin–orbit coupling, on the host's own cell, with a k-mesh of 3×3×3, and on the defect's closed shells, with the supercell's 96 sites and one k-point. A closed shell's quasiparticle gives the level with the atoms held, and our own code corrects that for the cell's size, taking its charge as a point. VASP's energy of the relaxation that follows is added where an electron leaves, and subtracted where one arrives. A level that takes several electrons at once is the mean of its steps. These levels weren't converged in the cell's size or checked against measurements, and a d or f level can depend strongly on the functional from which G₀W₀ starts.", "host's_gap_eV": 5.74, "levels": {"(+1/0)": {"r²SCAN's_level_as_percent_of_HSE06's_gap": 73, "G₀W₀'s_level_above_its_valence_band_eV": 3.97, "as_percent_of_its_gap": 69, "steps": [{"from_charge": 1, "to_charge": 0, "G₀W₀'s_level_with_the_atoms_held_eV": 4.71, "r²SCAN's_relaxation_energy_eV": 0.75, "change_in_a_larger_supercell_eV": 0.01}]}, "(−4/−5)": {"r²SCAN's_level_as_percent_of_HSE06's_gap": 96, "G₀W₀'s_level_above_its_valence_band_eV": 5.34, "as_percent_of_its_gap": 93, "steps": [{"from_charge": -5, "to_charge": -4, "G₀W₀'s_level_with_the_atoms_held_eV": 4.82, "r²SCAN's_relaxation_energy_eV": 0.67, "change_in_a_larger_supercell_eV": -0.15}]}}}}, "HSE06": {"method": {"name": "HSE06 supercell at one k-point, with the atoms relaxed from where r²SCAN left them after a search in PBEsol, and also from where the other hybrid did, and corrected for its size, with r²SCAN's changes of energy in a larger supercell of 192 atoms", "program": "Our DFT code, after the semilocal runs in VASP 6.6.1, with our own scripts for the search, the relaxations and the size correction", "known_error": "As it's run here, against 33 measured levels of 4d and 5d metals on a site (21 in Si or Ge), this method was 0.12 eV off on average, or 10% of the gap (32% at worst), and mostly too high, where guessing mid-gap is 26% off. Any that it didn't find in the gap (6) count as at its edge. That passed our mark. As it's run here, 19 levels of single donors were 0.10 eV from measured ones on average, or 32% of their mean depth. It gave no value for 1 more, which may be the harder ones. The tests of the method as it's run here weren't blind: the calculation, and our rules for which values count, were refined after results on those cases had been seen, though nothing was fitted to them. With an earlier build of VASP, no larger supercell and the atoms held, a blind test missed our pass mark on 20 donors, whose depths were 0.13 eV from measured ones on average (59% of the mean depth)."}, "values": {"host_band_gap_eV": 5.53, "stable_charges": [1, 0, -1, -4, -5], "further_charges_may_be_stable": true, "transition_levels": [{"charges": "+1/0", "above_valence_band_eV": 3.88, "below_conduction_band_eV": 1.65}, {"charges": "0/-1", "above_valence_band_eV": 4.38, "below_conduction_band_eV": 1.15}, {"charges": "-1/-4", "above_valence_band_eV": 5.21, "below_conduction_band_eV": 0.32}, {"charges": "-4/-5", "above_valence_band_eV": 5.38, "below_conduction_band_eV": 0.15}]}}, "DD-RSH-CAM": {"method": {"name": "DD-RSH-CAM supercell at one k-point, with the atoms relaxed from where r²SCAN left them after a search in PBEsol, and corrected for its size, with r²SCAN's changes of energy in a larger supercell of 192 atoms", "program": "Our DFT code, after the semilocal runs in VASP 6.6.1, with our own scripts for the search, the relaxations and the size correction", "known_error": "As it's run here, against 31 measured levels of 4d and 5d metals on a site (21 in Si or Ge), this method was 0.17 eV off on average, or 13% of the gap (32% at worst), and mostly too high, where guessing mid-gap is 25% off. Any that it didn't find in the gap (6) count as at its edge. That passed our mark. It gave no value for 2 more. As it's run here, 20 levels of single donors were 0.15 eV from measured ones on average, or 50% of their mean depth, and mostly too deep. The tests of the method as it's run here weren't blind: the calculation, and our rules for which values count, were refined after results on those cases had been seen, though nothing was fitted to them. With an earlier build of VASP, no larger supercell and the atoms held, a blind test missed our pass mark on 17 donors, whose depths were 0.19 eV from measured ones on average (79% of the mean depth)."}, "values": {"host_band_gap_eV": 6.48, "stable_charges": [1, 0, -1, -4, -5], "further_charges_may_be_stable": true, "transition_levels": [{"charges": "+1/0", "above_valence_band_eV": 4.4, "below_conduction_band_eV": 2.08}, {"charges": "0/-1", "above_valence_band_eV": 4.89, "below_conduction_band_eV": 1.59}, {"charges": "-1/-4", "above_valence_band_eV": 5.9, "below_conduction_band_eV": 0.58}, {"charges": "-4/-5", "above_valence_band_eV": 6.07, "below_conduction_band_eV": 0.41}], "capture_of_a_carrier": {"charge_before": 0, "captures": "hole", "zero_phonon_line_eV": 4.4, "relaxation_energy_eV": 1.1, "mean_phonon_energy_meV": 76, "huang_rhys_factor": 14.5, "classical_barrier_to_nonradiative_capture_eV": 2.48, "emission_peak_if_radiative_eV": 3.3, "emission_width_at_300_K_eV": 0.72}}}}, "formation_energy_from_the_elements_in_mid_gap": {"about": "The guest comes from its element at 0 K, and any atom that it replaces returns to its own, so no compound limits their chemical potentials. The Fermi level is in the middle of HSE06's gap, and each method has its own lowest charge there. The elements have r²SCAN's structures and magnetic orders in each method, but for weak moments and moves worth under 0.05 eV, and any change that r²SCAN found in a larger supercell is added in each. Unless it's noted otherwise, the r²SCAN and rev-vdW-DF2 values are VASP's, shifted by our DFT code's difference from it on single points in r²SCAN. The HSE06 value comes from the same code and supercells as its levels, with no dispersion forces. The rev-vdW-DF2 value comes from single points in VASP on r²SCAN's structures and spins, at each charge within 0.5 eV of the lowest in r²SCAN. HSE06's and rev-vdW-DF2's formation energies haven't been checked against measurements. HSE06's value rests on elemental Nb and Zr, and a hybrid is poorly suited to a metal with partly filled d bands.", "r²SCAN": {"program": "VASP, shifted towards our DFT code", "charge": 1, "energy_eV": 2.12}, "HSE06": {"program": "our DFT code", "charge": 1, "energy_eV": 2.16, "by_charge_with_fermi_level_at_valence_band_top_eV": {"+1": -0.6, "0": 3.28, "−1": 7.66, "−4": 23.29, "−5": 28.67}}, "rev-vdW-DF2": {"program": "VASP, shifted towards our DFT code", "charge": 1, "energy_eV": 2.11}, "agreement": {"on_the_sign": "they agree", "spread_eV": 0.05, "spread_as_percent_of_the_mean_size": 2}}, "explaining_quantities": {"about": "These are for the first supercell, and the charges that came out stable, except those whose energy is only an estimate. Each functional relaxes from the last one's structure, and stops once it's predicted to gain under 8 meV more (16 in r²SCAN, after its first step), so distances may be a few hundredths of an Å off its own minimum, or still the last one's. One k-point can split bonds that should be equal, by as much as 6% for a soft centre in a narrow gap, and so a splitting of that size doesn't show a real distortion. A guest's move off its site may be false too. Orbitals are Kohn–Sham ones at the supercell's one k-point, which misses the band edges, and count from that functional's own valence-band top with no correction for the cell's charge, so they aren't transition levels. The nearest atoms needn't all be bonded.", "host_band_edges_on_r²SCAN's_structure_with_the_mean_potentials_aligned": {"r²SCAN": {"valence_band_top_eV": 0.0, "conduction_band_bottom_eV": 4.39}, "HSE06": {"valence_band_top_eV": -0.73, "conduction_band_bottom_eV": 4.77}}, "host_static_permittivity_in_r²SCAN_principal_values": [21.9, 27.6, 28.1], "r²SCAN": {"moments_and_shares": "within VASP's atomic spheres", "nearest_atoms_of_the_replaced_atom_Å": {"O": [2.04, 2.13, 2.14, 2.16, 2.16, 2.26, 2.26]}, "by_charge": {"+1": {"no_atom_moved_in_this_functional": true, "nearest_atoms_Å": {"O": [1.91, 2.03, 2.05, 2.06, 2.07, 2.21, 2.23]}, "guest_off_its_site_Å": 0.02, "largest_move_of_a_host_atom_Å": 0.14, "the_cell's_moment_μB": 0, "highest_filled_orbital": {"eV": -0.11, "percent_on_the_guest": 0}, "lowest_empty_orbital": {"eV": 3.56, "percent_on_the_guest": 73}}, "0": {"no_atom_moved_in_this_functional": true, "nearest_atoms_Å": {"O": [2.02, 2.06, 2.09, 2.11, 2.12, 2.24, 2.25]}, "guest_off_its_site_Å": 0.03, "largest_move_of_a_host_atom_Å": 0.08, "the_cell's_moment_μB": 1, "moment_on_the_guest_μB": 0.74, "highest_filled_orbital": {"eV": 3.23, "percent_on_the_guest": 76}, "lowest_empty_orbital": {"eV": 3.82, "percent_on_the_guest": 69}}, "-1": {"nearest_atoms_Å": {"O": [2.11, 2.13, 2.17, 2.18, 2.19, 2.26, 2.31]}, "guest_off_its_site_Å": 0.05, "largest_move_of_a_host_atom_Å": 0.09, "the_cell's_moment_μB": 2, "moment_on_the_guest_μB": 1.37, "highest_filled_orbital": {"eV": 3.39, "percent_on_the_guest": 74}, "lowest_empty_orbital": {"eV": 4.39, "percent_on_the_guest": 2}}, "-4": {"nearest_atoms_Å": {"O": [2.11, 2.16, 2.2, 2.21, 2.36, 2.47], "Zr": [2.95]}, "guest_off_its_site_Å": 0.6, "largest_move_of_a_host_atom_Å": 0.75, "the_cell's_moment_μB": 1, "moment_on_the_guest_μB": 0.75, "highest_filled_orbital": {"eV": 3.58, "percent_on_the_guest": 70}, "lowest_empty_orbital": {"eV": 4.46, "percent_on_the_guest": 2}}, "-5": {"nearest_atoms_Å": {"O": [2.1, 2.13, 2.14, 2.28, 2.37, 2.63], "Zr": [2.99]}, "guest_off_its_site_Å": 0.64, "largest_move_of_a_host_atom_Å": 0.77, "the_cell's_moment_μB": 0, "highest_filled_orbital": {"eV": 3.71, "percent_on_the_guest": 49}, "lowest_empty_orbital": {"eV": 4.46, "percent_on_the_guest": 0}}}}, "HSE06": {"moments_and_shares": "Hirshfeld's and Voronoi's, in our DFT code", "nearest_atoms_of_the_replaced_atom_Å": {"O": [2.04, 2.13, 2.13, 2.15, 2.16, 2.26, 2.29]}, "by_charge": {"+1": {"nearest_atoms_Å": {"O": [1.88, 2.01, 2.03, 2.04, 2.08, 2.24, 2.24]}, "guest_off_its_site_Å": 0.02, "largest_move_of_a_host_atom_Å": 0.16, "the_cell's_moment_μB": 0, "highest_filled_orbital": {"eV": -0.11, "percent_on_the_guest": 0}, "lowest_empty_orbital": {"eV": 4.81, "percent_on_the_guest": 56}}, "0": {"nearest_atoms_Å": {"O": [2.04, 2.06, 2.09, 2.12, 2.13, 2.25, 2.29]}, "guest_off_its_site_Å": 0.03, "largest_move_of_a_host_atom_Å": 0.07, "the_cell's_moment_μB": 1, "moment_on_the_guest_μB": 0.78, "highest_filled_orbital": {"eV": 3.02, "percent_on_the_guest": 65}, "lowest_empty_orbital": {"eV": 4.95, "percent_on_the_guest": 55}}, "-1": {"nearest_atoms_Å": {"O": [2.14, 2.14, 2.17, 2.19, 2.21, 2.25, 2.35]}, "guest_off_its_site_Å": 0.05, "largest_move_of_a_host_atom_Å": 0.09, "the_cell's_moment_μB": 2, "moment_on_the_guest_μB": 1.51, "highest_filled_orbital": {"eV": 3.56, "percent_on_the_guest": 65}, "lowest_empty_orbital": {"eV": 5.55, "percent_on_the_guest": 1}}, "-4": {"nearest_atoms_Å": {"O": [2.1, 2.14, 2.2, 2.21, 2.38, 2.49], "Zr": [2.92]}, "guest_off_its_site_Å": 0.62, "largest_move_of_a_host_atom_Å": 0.76, "the_cell's_moment_μB": 1, "moment_on_the_guest_μB": 0.84, "highest_filled_orbital": {"eV": 3.93, "percent_on_the_guest": 31}, "lowest_empty_orbital": {"eV": 5.58, "percent_on_the_guest": 2}}, "-5": {"nearest_atoms_Å": {"O": [2.1, 2.1, 2.14, 2.29, 2.4, 2.64], "Zr": [2.95]}, "guest_off_its_site_Å": 0.65, "largest_move_of_a_host_atom_Å": 0.76, "the_cell's_moment_μB": 0, "highest_filled_orbital": {"eV": 4.15, "percent_on_the_guest": 45}, "lowest_empty_orbital": {"eV": 5.59, "percent_on_the_guest": 0}}}}, "DD-RSH-CAM": {"moments_and_shares": "Hirshfeld's and Voronoi's, in our DFT code", "nearest_atoms_of_the_replaced_atom_Å": {"O": [2.04, 2.12, 2.12, 2.13, 2.17, 2.26, 2.32]}, "by_charge": {"+1": {"nearest_atoms_Å": {"O": [1.87, 1.99, 2.01, 2.02, 2.09, 2.24, 2.28]}, "guest_off_its_site_Å": 0.02, "largest_move_of_a_host_atom_Å": 0.17, "the_cell's_moment_μB": 0, "highest_filled_orbital": {"eV": -0.11, "percent_on_the_guest": 0}, "lowest_empty_orbital": {"eV": 5.81, "percent_on_the_guest": 55}}, "0": {"nearest_atoms_Å": {"O": [2.03, 2.03, 2.07, 2.12, 2.14, 2.25, 2.34]}, "guest_off_its_site_Å": 0.04, "largest_move_of_a_host_atom_Å": 0.07, "the_cell's_moment_μB": 1, "moment_on_the_guest_μB": 0.79, "highest_filled_orbital": {"eV": 3.09, "percent_on_the_guest": 66}, "lowest_empty_orbital": {"eV": 5.96, "percent_on_the_guest": 54}}, "-1": {"nearest_atoms_Å": {"O": [2.13, 2.14, 2.18, 2.18, 2.22, 2.26, 2.39]}, "guest_off_its_site_Å": 0.05, "largest_move_of_a_host_atom_Å": 0.09, "the_cell's_moment_μB": 2, "moment_on_the_guest_μB": 1.55, "highest_filled_orbital": {"eV": 3.58, "percent_on_the_guest": 67}, "lowest_empty_orbital": {"eV": 6.51, "percent_on_the_guest": 1}}, "-4": {"nearest_atoms_Å": {"O": [2.11, 2.13, 2.2, 2.22, 2.39, 2.47], "Zr": [2.93]}, "guest_off_its_site_Å": 0.61, "largest_move_of_a_host_atom_Å": 0.77, "the_cell's_moment_μB": 1, "moment_on_the_guest_μB": 0.91, "highest_filled_orbital": {"eV": 4.33, "percent_on_the_guest": 30}, "lowest_empty_orbital": {"eV": 6.53, "percent_on_the_guest": 2}}, "-5": {"nearest_atoms_Å": {"O": [2.08, 2.11, 2.14, 2.31, 2.45, 2.6], "Zr": [2.94]}, "guest_off_its_site_Å": 0.65, "largest_move_of_a_host_atom_Å": 0.74, "the_cell's_moment_μB": 0, "highest_filled_orbital": {"eV": 4.46, "percent_on_the_guest": 48}, "lowest_empty_orbital": {"eV": 6.54, "percent_on_the_guest": 0}}}}}, "structure": {"host": {"relaxed_in": "r²SCAN", "relaxed_by": "our DFT code", "cell": {"a": 5.286, "b": 5.072, "c": 5.097}, "sites": [["Zr", "4a", 0.0306, 0.2335, 0], ["O", "4a", 0.1342, 0.4323, 0.3583], ["O", "4a", 0.2294, 0.9637, 0.7512]], "starting_structure": "a calculated one from the Materials Project"}, "defect_in_r²SCAN": {"supercell_vectors_Å": [[10.572, 0.0, 0.0], [5.286, -10.144, 0.0], [5.286, 0.0, -10.195]], "the_16_nearest_atoms_from_the_guest_by_charge_Å": {"+1": [["O", -0.84, 1.58, -0.65], ["O", 0.98, -1.31, -1.21], ["O", -1.32, -0.94, 1.25], ["O", 0.49, 0.98, 1.74], ["O", 1.72, 0.96, -0.64], ["O", -1.57, -0.95, -1.22], ["O", 1.25, -1.34, 1.27], ["O", -2.13, 1.72, 1.87], ["Zr", 2.31, 0.01, -2.53], ["O", 0.54, 1.01, -3.24], ["Zr", 2.31, -0.01, 2.55], ["Zr", -0.34, -2.37, -2.54], ["Zr", -0.33, -2.36, 2.56], ["Zr", -2.65, -2.37, 0.01], ["O", -0.89, -3.37, -0.72], ["Zr", 2.64, -2.38, 0.03]], "0": [["O", -0.91, 1.64, -0.75], ["O", 0.49, 0.97, 1.75], ["O", 1.01, -1.33, -1.26], ["O", 1.71, 1.0, -0.73], ["O", -1.4, -0.95, 1.28], ["O", 1.22, -1.39, 1.27], ["O", -1.59, -0.97, -1.26], ["O", -2.14, 1.72, 1.83], ["Zr", 2.29, -0.01, 2.53], ["Zr", 2.29, 0.01, -2.56], ["Zr", -0.35, -2.36, 2.52], ["O", 0.52, 1.01, -3.3], ["Zr", -0.35, -2.36, -2.55], ["Zr", 2.61, -2.37, -0.01], ["Zr", -2.65, -2.35, -0.01], ["O", -0.9, -3.37, -0.74]], "-1": [["O", -0.94, 1.73, -0.76], ["O", 0.53, 1.05, 1.78], ["O", -1.47, -0.95, 1.28], ["O", 1.08, -1.4, -1.28], ["O", 1.73, 1.07, -0.8], ["O", 1.2, -1.4, 1.3], ["O", -1.63, -0.99, -1.3], ["O", -2.15, 1.74, 1.83], ["Zr", 2.26, 0.03, 2.52], ["Zr", 2.25, 0.04, -2.55], ["Zr", -0.37, -2.32, 2.51], ["Zr", -0.35, -2.32, -2.55], ["Zr", 2.59, -2.33, -0.02], ["Zr", -2.67, -2.32, -0.02], ["O", 0.52, 1.06, -3.35], ["O", -0.91, -3.36, -0.74]], "-4": [["O", 1.21, 0.88, -1.48], ["O", -0.04, 0.36, 2.13], ["O", -1.34, 1.3, -1.16], ["O", 0.85, -1.79, 0.97], ["O", -1.77, -1.28, 0.88], ["O", 0.7, -1.69, -1.66], ["Zr", 1.92, -0.32, 2.22], ["Zr", 2.07, 2.16, -0.13], ["O", -2.12, -1.48, -1.76], ["Zr", -0.64, 2.33, 2.17], ["O", -2.51, 1.42, 1.51], ["Zr", 2.21, -2.62, -0.39], ["Zr", -0.7, -2.64, 2.15], ["Zr", 1.88, -0.33, -2.98], ["O", 2.76, 1.5, 1.77], ["Zr", -0.64, 2.28, -2.82]], "-5": [["O", -1.18, 0.96, -1.45], ["O", 0.05, 0.22, 2.12], ["O", 1.38, 0.71, -1.47], ["O", 0.93, -1.87, 0.92], ["O", -1.73, -1.35, 0.88], ["O", 0.83, -1.84, -1.68], ["Zr", 2.19, 2.03, -0.15], ["Zr", 2.02, -0.43, 2.18], ["Zr", -0.54, 2.19, 2.18], ["O", -2.02, -1.67, -1.77], ["Zr", -2.5, 1.99, -0.21], ["O", -2.52, 1.38, 1.86], ["Zr", -0.58, -2.73, 2.12], ["Zr", 2.31, -2.74, -0.41], ["Zr", 2.0, -0.45, -2.99], ["O", 2.9, 1.38, 1.74]]}}}, "notes": {"on all the methods": ["Charges from +1 to −5 were calculated, in a supercell of 96 atoms whose images lie 10.6 Å apart. There, at one mean-value k-point, away from Γ, VASP relaxed 136 defect structures with PBEsol, and then, with r²SCAN, the best at each charge that the defect held. A relaxation stops, often at its first step in the second functional, once it is predicted to gain under 4 meV more in the first or 8 meV in the second (16 after its first step), and that gain is counted. One that runs out of steps may have up to 50 meV left. The size correction (after Kumagai and Oba) uses a static permittivity of 22 to 28 by axis. Of the structures in PBEsol, 60 began from random distortions, at charges of +1, 0, −1, −2, −3, −4 and −5, and 33 of these came to no usable end. Where PBEsol left other forms near the best there, the lowest few were relaxed in r²SCAN too. Last, six in PBEsol began from the best structure of a nearby charge, which led to a lower state at a charge of −2. That stage, with its finds carried to nearby charges, lowered the first supercell's own state by 0.07 eV at −2.", "Only the nearest neighbours are listed, so longer bonds may be left out.", "Every value leaves out spin–orbit coupling, which in r²SCAN hardly changes the host's gap.", "The host was relaxed with its symmetry kept. On a coarser k-mesh that both codes took, VASP's gap with the supercell's PAW files differs from our DFT code's in HSE06 by +0.004 eV (+0.1%), and in DD-RSH-CAM by +0.013 eV (+0.2%).", "DD-RSH-CAM's share of exact exchange comes from the electronic permittivity in r²SCAN, and wasn't made self-consistent. Fitted to the screening in the random-phase approximation on r²SCAN's bands, its inverse range is 1.49 Å⁻¹.", "The search can still miss a lower structure. In 91 settled defects of a random sample, twelve further random starting structures at each charge that they held lowered the least energy at some Fermi level by over 0.1 eV in 11, in r²SCAN's first supercell. The median of those falls was 0.4 eV (17% of the gap), and the largest 1.9 eV. Counting unstable charges too, 27 of 424 states fell by over 0.1 eV. This record's values include no such further random structures.", "At a charge of −2, the search's last stage replaced its earlier state, for a gain of under 0.5 eV. That earlier state could still be the lower in a larger supercell or a hybrid.", "To scale any error here, 0.1 eV is 1.8% of this crystal's gap in HSE06. The tests and other runs of ours that the methods' notes cite mostly used earlier builds of the programs."], "on r²SCAN": ["Aligned by the mean electrostatic potential, HSE06's valence-band top lies 0.73 eV below r²SCAN's, and its conduction-band bottom 0.38 eV above r²SCAN's, whose gap is 4.39 eV with the supercell's settings. Unless it is said below, a deep level stays put while those edges move, so its depth changes by that edge's shift.", "With r²SCAN, VASP also relaxed the states that are stable or nearly so in a larger supercell, of 192 atoms whose images lie 14.4 Å apart, and corrected them likewise. That changed their energies by −0.01 eV at +1, −0.01 eV at 0, +0.02 eV at −1, 0.00 eV at −2, +0.03 eV at −3, +0.10 eV at −4 and −0.05 eV at −5. The results include those changes, while the structures and the relaxation that follows a capture are the first cell's. Any other charge takes the change of the nearest one that was repeated. A still larger cell might move (−4/−5) by up to as much again, either way.", "The level (−1/−4) takes more than one electron at once (negative U), and there the charge −2 lies 0.17 eV higher and −3 lies 0.02 eV higher.", "At a charge of +1, it has 7 O at 1.91 to 2.23 Å, where Zr had 7 O at 2.04 to 2.27 Å. At a charge of 0, with one unpaired electron and 86% of the atoms' spin on one Nb, it has 7 O at 2.02 to 2.25 Å, where Zr had 7 O at 2.04 to 2.27 Å. At a charge of −1, with two unpaired electrons and 83% of the atoms' spin on one Nb, it has 7 O at 2.11 to 2.31 Å, where Zr had 7 O at 2.04 to 2.27 Å. At a charge of −4, with one unpaired electron and 77% of the atoms' spin on one Nb, it has 6 O at 2.11 to 2.47 Å, where Zr had 7 O at 2.04 to 2.27 Å (of which 1 O is now 3.13 Å away), and lies 0.6 Å off the site, and one O atom has moved 0.8 Å off its site. At a charge of −5, it has 5 O at 2.10 to 2.37 Å, where Zr had 7 O at 2.04 to 2.27 Å (of which 2 O are now 2.63 to 3.16 Å away), and lies 0.6 Å off the site, and one O atom has moved 0.8 Å off its site.", "Of that relaxation, 0.30 eV is the correction for the cell's size, mostly for the ions' polarisation beyond it. The motion and its forces are only those within the cell. By the forces that set off that motion, the phonons' mean energy is 74 meV, and so the Huang–Rhys factor is 10. That makes the band 0.56 eV wide at half its height in the cold, and 0.60 eV at 300 K. The two states' parabolas cross 3.3 eV up, which is the classical barrier to capture without light. Any error in HSE06's gap passes into these energies. Stiff modes rule the phonons' mean energy, so the Huang–Rhys factor is a lower bound. This isn't the light of a transition within Nb's own d or f shells, which wasn't calculated. The hole is taken from its band's edge, though by this method it first traps itself in this crystal, by 0.52 eV, which would lower the zero-phonon line by as much. In our tests of an earlier version of this method in GaN, emission peaks were 0.15 to 0.9 eV too low, or 4 to 26% of its gap.", "Where Nb has a partly filled d or f shell, its levels are less sure, since r²SCAN misplaces such a shell. That near the conduction-band bottom, and at so high a charge, (−4/−5) may not lie in the gap at all, given the error of the correction for the cell's size. At a charge of −5 the correction for the cell's size is 1.5 eV. It takes the charge as a point, and hasn't been tested here at so high a charge, so what rests on that state is less sure than usual.", "O₂ is taken as no richer than at 1000 K and 1 bar, and all else is at 0 K. With the Fermi level less than 3.45 eV above the valence-band top, or less than 0.58 eV below the conduction-band bottom, its energy is below zero, so it would form until it had pushed the Fermi level back.", "The level (−4/−5) lies inside r²SCAN's own conduction band, and would leave the gap if it moved with that edge to HSE06's. By this method, the last electron at a charge of −4 and −5 is bound hardly more deeply, if at all, than one that traps itself in the perfect crystal, which gains perhaps 0.28 eV with its self-interaction avoided. So it may belong or pass to the host, and those charges may not be stable. HSE06 often makes so wide a gap too narrow, by a few tenths of an eV or, in the widest, by over 2 eV, so levels may lie further from one edge or both than is given, and one just inside the true gap may be missed. The edges' error also passes into the formation energies of charged states, and of those with a shallow or localised carrier.", "The chemical potentials rest on energies at 0 K in r²SCAN, by our DFT code, of the elements, the host and any competing phases, each relaxed within its symmetry and searched for lower magnetic states in small cells. Those phases were picked from lists of known and predicted crystals by earlier calculations and learned potentials' estimates, so one may have been missed. Unmeasured cells that seem to be only the host with a little of the guest weren't counted.", "The formation energy depends only on the difference between the two chemical potentials, and other pairs may give the same."], "on HSE06": ["Our DFT code then relaxed the perfect cell and ten of the defect's structures in HSE06, on the same lattice. The perfect cell's atoms moved by up to 0.02 Å, which gained 0.05 eV, and the defect's structures were given the same moves beforehand. The valence-band top and the gap of 5.53 eV are HSE06's by our DFT code for the crystal's own cell, whose atoms were relaxed likewise, but on a k-mesh and with its symmetry kept. That widened the gap by 0.03 eV.", "At each structure's end our DFT code searched for a lower electronic state, with the net spin free. The atoms were held in that search, so it can miss a state that is lower only once they have moved. For the states that count it found none more than 0.03 eV lower.", "At a charge of −2 the defect was also relaxed from the structure and spin that it has in DD-RSH-CAM, which gave no clearly lower state that it holds tightly.", "With r²SCAN, VASP also relaxed the states that are stable or nearly so in a larger supercell, of 192 atoms whose images lie 14.4 Å apart, and corrected them likewise. That changed their energies by −0.01 eV at +1, −0.01 eV at 0, +0.02 eV at −1, 0.00 eV at −2, +0.03 eV at −3, +0.10 eV at −4 and −0.05 eV at −5. HSE06 wasn't run in that cell, and its energies at those charges are given the same changes. A still larger cell might move a level by up to as much again, either way. Any other charge takes the change of the nearest one that was repeated.", "It takes more than one electron at once (negative U), and there the charge −2 lies 0.22 eV higher and −3 lies 0.02 eV higher. (−4/−5) lies 5.38 eV above the valence-band top and 0.15 eV below the conduction-band bottom.", "At a charge of +1, it has 7 O at 1.88 to 2.24 Å, where Zr had 7 O at 2.04 to 2.29 Å. At a charge of 0, with one unpaired electron and 78% of the atoms' spin on one Nb, it has 7 O at 2.04 to 2.29 Å, where Zr had 7 O at 2.04 to 2.29 Å. At a charge of −1, with two unpaired electrons and 76% of the atoms' spin on one Nb, it has 7 O at 2.14 to 2.35 Å, where Zr had 7 O at 2.04 to 2.29 Å. At a charge of −4, with one unpaired electron and 72% of the atoms' spin on one Nb, it has 6 O at 2.10 to 2.49 Å, where Zr had 7 O at 2.04 to 2.29 Å (of which 1 O is now 3.18 Å away), and lies 0.6 Å off the site, and one O atom has moved 0.8 Å off its site.", "The defect's own relaxation in HSE06 gained 0.02 eV at +1, 0.01 eV at 0, 0.02 eV at −1, 0.02 eV at −2, 0.02 eV at −3, 0.03 eV at −4 and 0.04 eV at −5.", "Of that relaxation, 0.33 eV is the correction for the cell's size, mostly for the ions' polarisation beyond it. The motion and its forces are only those within the cell. By the forces that set off that motion, the phonons' mean energy is 76 meV, and so the Huang–Rhys factor is 14. That makes the band 0.67 eV wide at half its height in the cold, and 0.71 eV at 300 K. The two states' parabolas cross 1.9 eV up, which is the classical barrier to capture without light. Any error in HSE06's gap passes into these energies. Stiff modes rule the phonons' mean energy, so the Huang–Rhys factor is a lower bound. This isn't the light of a transition within Nb's own d or f shells, which wasn't calculated. This hybrid's light, as it's calculated here, wasn't checked against measurement.", "Where Nb has a partly filled d or f shell, its levels are less sure, since its starting structures and spins come from semilocal functionals, and a hybrid too can misplace such a shell. That near the conduction-band bottom, and at so high a charge, (−4/−5) may not lie in the gap at all, given the error of the correction for the cell's size. At a charge of −5 the correction for the cell's size is 1.5 eV. It takes the charge as a point, and hasn't been tested here at so high a charge, so what rests on that state is less sure than usual.", "In the study in r²SCAN, the last electron at a charge of −4 and −5 is bound hardly more deeply, if at all, than one that traps itself in the perfect crystal, which gains perhaps 0.28 eV with its self-interaction avoided. So it may belong or pass to the host, and those charges may not be stable. HSE06 often makes so wide a gap too narrow, by a few tenths of an eV or, in the widest, by over 2 eV, so levels may lie further from one edge or both than is given, and one just inside the true gap may be missed."], "on DD-RSH-CAM": ["Our DFT code then relaxed the perfect cell and nine of the defect's structures in DD-RSH-CAM, on the same lattice. The perfect cell's atoms moved by up to 0.06 Å, which gained 0.20 eV, and the defect's structures were given the same moves beforehand. The valence-band top and the gap of 6.48 eV are DD-RSH-CAM's by our DFT code for the crystal's own cell, whose atoms were relaxed likewise, but on a k-mesh and with its symmetry kept. That widened the gap by 0.08 eV. DD-RSH-CAM's share of exact exchange falls from 100% at short range to 20% at long range, which is the inverse of the crystal's electronic permittivity, and is half way between at 0.3 Å. Where a band edge is made of d levels whose shell isn't full, DD-RSH-CAM's gap can be far too wide: by 1 to 3 eV in the monoxides from MnO to NiO (Liu et al., 2020, J. Phys.: Condens. Matter 32, 015502). In our tests it is 0.7 eV too wide in TiO₂, whose shell is empty, and in LiCoO₂, whose cobalt has no moment, it is 6.5 eV where HSE06 gives 4.2.", "At each structure's end our DFT code searched for a lower electronic state, with the net spin free. The atoms were held in that search, so it can miss a state that is lower only once they have moved. For the states that count it found none more than 0.03 eV lower.", "With r²SCAN, VASP also relaxed the states that are stable or nearly so in a larger supercell, of 192 atoms whose images lie 14.4 Å apart, and corrected them likewise. That changed their energies by −0.01 eV at +1, −0.01 eV at 0, +0.02 eV at −1, 0.00 eV at −2, +0.03 eV at −3, +0.10 eV at −4 and −0.05 eV at −5. DD-RSH-CAM wasn't run in that cell, and its energies at those charges are given the same changes. A still larger cell might move a level by up to as much again, either way. Any other charge takes the change of the nearest one that was repeated.", "As the Fermi level rises through the gap, the defect's charge goes from +1 to 0, then −1, then −4, then −5. (+1/0) lies 4.40 eV above the valence-band top and 2.08 eV below the conduction-band bottom. (0/−1) lies 4.89 eV above the valence-band top and 1.59 eV below the conduction-band bottom. (−1/−4) lies 5.90 eV above the valence-band top and 0.58 eV below the conduction-band bottom. It takes more than one electron at once (negative U), and there the charge −2 lies 0.22 eV higher and −3 lies 0.01 eV higher. (−4/−5) lies 6.07 eV above the valence-band top and 0.41 eV below the conduction-band bottom.", "That puts (+1/0) 1.50 eV, (0/−1) 1.13 eV, (−1/−4) 0.38 eV and (−4/−5) 0.21 eV below HSE06's conduction-band bottom.", "At a charge of +1, it has 7 O at 1.87 to 2.28 Å, where Zr had 7 O at 2.03 to 2.33 Å. At a charge of 0, with one unpaired electron and 80% of the atoms' spin on one Nb, it has 7 O at 2.03 to 2.34 Å, where Zr had 7 O at 2.03 to 2.33 Å. At a charge of −1, with two unpaired electrons and 78% of the atoms' spin on one Nb, it has 7 O at 2.13 to 2.39 Å, where Zr had 7 O at 2.03 to 2.33 Å. At a charge of −5, it has 5 O at 2.08 to 2.45 Å, where Zr had 7 O at 2.03 to 2.33 Å (of which 2 O are now 2.60 to 3.26 Å away), and lies 0.7 Å off the site, and one O atom has moved 0.7 Å off its site.", "The defect's own relaxation in DD-RSH-CAM gained 0.03 eV at +1, 0.02 eV at 0, 0.04 eV at −1, 0.07 eV at −2, 0.07 eV at −3, 0.08 eV at −4 and 0.14 eV at −5.", "At a charge of 0 the defect can capture a hole from the valence-band top, which frees 4.40 eV. The atoms then move, by 1.7 amu^½ Å in mass-weighted distance, and give 1.10 eV to phonons, so the emission peaks at 3.30 eV. Of that relaxation, 0.33 eV is the correction for the cell's size, mostly for the ions' polarisation beyond it. The motion and its forces are only those within the cell. By the forces that set off that motion, the phonons' mean energy is 76 meV, and so the Huang–Rhys factor is 15. That makes the band 0.68 eV wide at half its height in the cold, and 0.72 eV at 300 K. The two states' parabolas cross 2.5 eV up, which is the classical barrier to capture without light. Any error in DD-RSH-CAM's gap passes into these energies. Stiff modes rule the phonons' mean energy, so the Huang–Rhys factor is a lower bound. This isn't the light of a transition within Nb's own d or f shells, which wasn't calculated. This hybrid's light, as it's calculated here, wasn't checked against measurement.", "Where Nb has a partly filled d or f shell, its levels are less sure, since its starting structures and spins come from semilocal functionals, and a hybrid too can misplace such a shell. At a charge of −5 the correction for the cell's size is 1.5 eV. It takes the charge as a point, and hasn't been tested here at so high a charge, so what rests on that state is less sure than usual.", "In the study in r²SCAN, the last electron at a charge of −4 and −5 is bound hardly more deeply, if at all, than one that traps itself in the perfect crystal, which gains perhaps 0.28 eV with its self-interaction avoided. So it may belong or pass to the host, and those charges may not be stable."]}, "run_times": ["HSE06 single point, with a search for lower states, in our DFT code (96 atoms): 512 s on 8 vCPUs (AMD EPYC).", "HSE06 relaxation, with a search for lower states, in our DFT code, 8 runs (96 atoms): 405 to 1,683 s each on 8 vCPUs (AMD EPYC).", "HSE06 band edges of the host in our DFT code (12 atoms): 16 s on 16 vCPUs (AMD EPYC).", "HSE06 relaxation of the host's own cell in our DFT code (12 atoms): 37 s on 8 vCPUs (AMD EPYC).", "HSE06 band edges of the host in our DFT code (12 atoms): 73 s on 8 vCPUs (Intel Xeon).", "HSE06 relaxation, with a search for lower states, in our DFT code, 3 runs (96 atoms): 19 to 64 s each on one H200.", "DD-RSH-CAM single point, with a search for lower states, in our DFT code (96 atoms): 825 s on 8 vCPUs (AMD EPYC).", "DD-RSH-CAM relaxation, with a search for lower states, in our DFT code, 7 runs (96 atoms): 855 to 2,855 s each on 8 vCPUs (AMD EPYC).", "DD-RSH-CAM band edges of the host in our DFT code (12 atoms): 26 s on 16 vCPUs (AMD EPYC).", "DD-RSH-CAM relaxation of the host's own cell in our DFT code (12 atoms): 79 s on 8 vCPUs (AMD EPYC).", "DD-RSH-CAM band edges of the host in our DFT code (12 atoms): 36 s on 8 vCPUs (AMD EPYC).", "DD-RSH-CAM relaxation, with a search for lower states, in our DFT code, 3 runs (96 atoms): 29 to 85 s each on one H200.", "HSE06 single point, with a search for lower states, in our DFT code (96 atoms): 10 s on one H200.", "DD-RSH-CAM single point, with a search for lower states, in our DFT code (96 atoms): 13 s on one H200.", "HSE06 single point of a reference in our DFT code, 2 runs (1 to 2 atoms): 20 to 41 s each on 8 vCPUs (AMD EPYC).", "r²SCAN single point, with a search for lower states, in our DFT code, 6 runs (96 atoms): 85 to 236 s each on 8 vCPUs (AMD EPYC, Intel Xeon).", "r²SCAN single point of a reference in our DFT code, 2 runs (1 to 2 atoms): 5 to 8 s each on 8 vCPUs (AMD EPYC).", "G₀W₀ of the host in our DFT code (12 atoms): 18 s on 16 vCPUs (AMD EPYC).", "G₀W₀ of a doped supercell in our DFT code, 2 runs (96 atoms): 74 to 139 s each on 16 vCPUs (AMD EPYC, Intel Xeon)."]}